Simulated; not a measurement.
{"formula": "Ti12NiGa3", "space_group": "Pmmm", "property": "relaxed structure and formation energy", "method": {"name": "r²SCAN", "program": "dft", "known_error": "On alloys and other crystals with few anions or none in our tests, it missed measured formation enthalpies by 0.05 eV per atom and volumes by 1.5% on average. Its competing phases and elements may have used any of our builds. Put on one zero, their energies agreed within 0.13 meV per atom in nine of ten, but about one magnetic run in fifty ended in another state."}, "notes": ["A learned potential took the relaxation's first steps, and DFT finished it. No distortion of lower symmetry was looked for, except any that an order of spins or orbitals brings, so the crystal may be unstable against one.", "The hull is built from a list of measured and predicted phases of these elements, in the same method. Most of those were relaxed by a learned potential and then loosely by DFT, which in a few left the potential's cell as it was.", "In our tests the cohesive energies of 22 transition metals missed by 0.4 eV per atom on average, and a compound carries its elements' errors in proportion.", "The states at the Fermi level are averaged over about 0.1 eV.", "A label such as Ti1 counts that element's sites, in the structure's order.", "The formation energy is relative to ω-Ti (lower in r²SCAN than its usual form), ferromagnetic fcc Ni and α-Ga.", "Our list of phases has no other structure of this formula, so none was compared."], "caution": "Some of these results are doubtful; see the notes after them.", "structure": {"cell": {"a": 5.021, "b": 5.041, "c": 10.013}, "sites": [["Ti", "2i", 0.2568, 0, 0], ["Ti", "2j", 0.2496, 0, 0.5], ["Ti", "2r", 0, 0.5, 0.1205], ["Ti", "2r", 0, 0.5, 0.3741], ["Ti", "4v", 0.5, 0.2543, 0.2434], ["Ni", "1f", 0.5, 0.5, 0], ["Ga", "1h", 0.5, 0.5, 0.5], ["Ga", "2q", 0, 0, 0.2493]], "relaxed_in": "r²SCAN", "before_relaxation": {"source": "a guess, made by putting other elements into another crystal's structure, and relaxing or resizing it with learned potentials", "space_group": "Pmmm", "cell": {"a": 5.034, "b": 5.034, "c": 10.09}, "sites": [["Ti", "2i", 0.2563, 0, 0], ["Ti", "2j", 0.2494, 0, 0.5], ["Ti", "2r", 0, 0.5, 0.1189], ["Ti", "2r", 0, 0.5, 0.3723], ["Ti", "4v", 0.5, 0.2542, 0.2445], ["Ni", "1f", 0.5, 0.5, 0], ["Ga", "1h", 0.5, 0.5, 0.5], ["Ga", "2q", 0, 0, 0.2487]]}}, "values": {"formation_energy_eV_per_atom": -0.304, "energy_above_hull_meV_per_atom": 8, "cohesive_energy_eV_per_atom": 4.64, "band_gap_eV": 0.0, "states_at_fermi_level_per_eV_per_atom": 0.72, "unenhanced_sommerfeld_coefficient_mJ_per_K2_per_mol_of_atoms": 1.7, "density_g_per_cm3": 5.52, "volume_Å3_per_atom": 15.84, "magnetic_order": "antiferromagnetic", "kind_of_order_is_decided_in_this_method": false, "net_moment_μB_per_formula_unit": 0.0, "dimensions_of_bonding": 3, "is_polar": false, "nearest_neighbours_Å": {"Ti–Ti": 2.41, "Ti–Ni": 2.73, "Ti–Ga": 2.81}, "neighbours": {"Ti1 and Ti3": "10 Ti (2 at 2.41 to 2.58 and 8 at 3.01 to 3.08 Å), 2 Ni at 2.79 to 2.80 Å and 2 Ga at 2.81 to 2.83 Å", "Ti2 and Ti4": "10 Ti (2 at 2.51 to 2.54 and 8 at 3.08 to 3.13 Å) and 4 Ga at 2.81 to 2.82 Å", "Ti5": "10 Ti (2 at 2.48 to 2.56 and 8 at 3.01 to 3.13 Å), 1 Ni at 2.73 Å and 3 Ga (2 at 2.82 and 1 at 2.85 Å)", "Ni": "12 Ti (4 at 2.73, 4 at 2.79 and 4 at 2.80 Å) [icosahedron]", "Ga1 and Ga2": "12 Ti at 2.81 to 2.85 Å [icosahedron]"}, "lowest_mixture_of_other_formulas": [{"formula": "Ti3Ga", "space_group": "P6_3/mmc", "share_of_atoms": 0.75, "formation_energy_eV_per_atom": -0.346, "structure_is_from": "the Materials Project"}, {"formula": "Ti2Ni", "space_group": "Fd-3m", "share_of_atoms": 0.188, "formation_energy_eV_per_atom": -0.28, "structure_is_from": "the Materials Project"}, {"formula": "Ti", "share_of_atoms": 0.062}], "energy_above_that_mixture_meV_per_atom": 8}, "notes_on_the_results": {"notes": ["The relaxed crystal is itself among the listed phases, one built by analogy with a form of V₁₂NiGa₃.", "The magnetic order is undecided, since the lowest states are too close to rank with confidence. DFT often gives a metal weak moments that the real one lacks, so this one's may not be real."]}, "run_times": {"relaxation_and_ground_state": ["The learned potential PET-OMat, first guess at the structure, which DFT may not use (16 atoms): 11 s on 4 vCPUs (AMD EPYC).", "r²SCAN single point, 2 runs (16 atoms): 7 s (144 k-points, light settings) and 32 s (48 k-points, spin-polarised) on 4 vCPUs.", "r²SCAN single point, 31 runs (spin-polarised): from 9 s (16 atoms, 144 k-points, light settings) to 3.6 min (32 atoms, 192 k-points) on 16 vCPUs, summing to 31 min.", "r²SCAN relaxation, 4 runs (spin-polarised): from 46 s (32 atoms, 72 k-points, 5 steps) to 2.4 min (32 atoms, 192 k-points, 4 steps) on 16 vCPUs, summing to 5.0 min.", "r²SCAN single point, 9 runs (32 atoms, spin-polarised, light settings): from 96 s (72 k-points) to 13 min (64 k-points) on 16 vCPUs (Intel Xeon), summing to 39 min.", "r²SCAN single point with band energies (32 atoms, 192 k-points, bands at 91 k-points, spin-polarised): 3.9 min on 16 vCPUs (Intel Xeon).", "Together these used 21 vCPU-hours."]}}